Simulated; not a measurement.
{"formula": "NiCoTeO6", "space_group": "P4_2nm", "property": "Bader charges", "method": {"name": "r²SCAN+U (U = 2.4 eV on Ni and 2.3 eV on Co), with Bader's analysis of the density", "program": "our DFT code", "known_error": "In our tests on over 100 crystals, our DFT code's and VASP's mean charges of an element differed by 0.01 e in the median, and by about 0.3 e at most, in perchlorates, where our DFT code's match a calculation with all the electrons."}, "notes": ["Sites are numbered by element in the order of the structure's list, and are given only where an element's atoms differ by 0.05 e or more.", "A Bader charge is not an oxidation state: in a salt it's usually smaller, and in an alloy it also counts how the atoms share the space.", "Our own script averages the atoms' charges, and gives any maximum of the density on a bond between two like atoms of a non-metal or metalloid to those atoms.", "The values leave out spin–orbit coupling.", "The remaining notes are on the crystal's structure and ground state.", "In our tests on oxides, the gap in r²SCAN with a U missed measured ones by 0.5 eV on average, and was about as often too wide as too narrow.", "r²SCAN+U can choose the wrong magnetic order, or give one to a crystal that really has none."], "values": {"mean_charges_e": {"Ni": 1.46, "Co": 1.71, "Te": 3.4, "O": -1.09}, "charges_of_unlike_sites_e": {"O1": -1.07, "O2": -1.12, "O3": -1.09}, "mean_basin_volumes_Å3": {"Ni": 7.9, "Co": 7.0, "Te": 8.8, "O": 11.1}}, "structure": {"cell": {"a": 4.483, "c": 8.998}, "sites": [["Ni", "2a", 0, 0, 0], ["Co", "2a", 0, 0, 0.3334], ["Te", "2a", 0, 0, 0.6674], ["O", "4c", 0.189, 0.189, 0.4979], ["O", "4c", 0.1956, 0.1956, 0.1712], ["O", "4c", 0.202, 0.202, 0.8305]], "relaxed_in": "r²SCAN+U (U = 2.4 eV on Ni and 2.3 eV on Co)", "starting_structure": "a calculated one from the Alexandria database"}, "ground_state": {"method": "r²SCAN+U", "program": "our DFT code", "energy_above_hull_meV_per_atom": 48, "magnetic_order": "ferromagnetic"}, "run_times": {"this_property": ["Our DFT code, r²SCAN+U single point with Bader charges (18 atoms, 512 k-points, spin-polarised): 66 s on 16 vCPUs (AMD EPYC)."]}}